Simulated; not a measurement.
{"formula": "C2H3CuN4S", "space_group": "P2_1/c", "property": "refractive index and optical absorption", "method": {"name": "r²SCAN+rVV10 by independent particles, moved to HSE06's gap, without excitons, local fields, phonons or spin–orbit coupling", "program": "dft", "known_error": "In our tests on 54 crystals with direct gaps over 1.2 eV, it missed the refractive index measured below the gap by 3% on average, while Abbe numbers were about a quarter too high, and absorption near the edge was often only half the measured."}, "notes": ["Local fields would lower the index and the absorption most for light polarised perpendicular to its layers. In our tests on four layered semiconductors, that index less the one within the layers was 0.2 to 0.6 too high, so a large birefringence may be half the real one, and a small one many times too small or of the wrong sign.", "The onsets share the error of HSE06's gap. In our tests on 80 compounds of Cu or Ag, HSE06 missed the measured gap by 0.35 eV on average, and was usually too narrow.", "Coordinates of k are in the reciprocal axes of the conventional cell.", "The remaining notes are on the crystal's structure and ground state.", "Another structure of this formula may hold other molecules, as an isomer does, and then isn't a form of the same compound.", "r²SCAN+rVV10 puts Cu's and Ag's filled d levels too high, so such a compound's gap is typically 0.6 to 1.1 eV too narrow, and can close."], "structure": {"cell": {"a": 7.529, "b": 6.457, "c": 10.766, "beta": 117.52}, "sites": [["Cu", "4e", 0.0085, 0.0929, 0.1583], ["C", "4e", 0.2134, 0.0156, 0.4648], ["C", "4e", 0.4313, 0.6934, 0.6193], ["N", "4e", 0.0738, 0.1892, 0.9168], ["N", "4e", 0.1214, 0.1497, 0.359], ["N", "4e", 0.1345, 0.2299, 0.0509], ["N", "4e", 0.223, 0.0847, 0.5841], ["H", "4e", 0.33, 0.6835, 0.6656], ["H", "4e", 0.447, 0.1991, 0.3228], ["H", "4e", 0.4925, 0.5408, 0.6186], ["S", "4e", 0.2963, 0.7244, 0.9389]], "relaxed_in": "r²SCAN+rVV10", "starting_structure": "a measured one from the Crystallography Open Database"}, "values": {"refractive_index_at_long_wavelengths": 1.95, "electronic_permittivity": 3.81, "refractive_index_at_589_nm": 2.02, "refractive_index_at_589_nm_by_polarisation": {"at 15° from a": 1.83, "at 13° from c": 2.1, "along b": 2.11}, "birefringence_at_long_wavelengths": 0.246, "birefringence_at_589_nm": 0.278, "abbe_number": 19, "onset_of_direct_absorption_at_1_per_μm_eV": 3.77, "onset_above_band_gap_eV": 0.15, "onset_of_direct_absorption_at_10_per_μm_eV": 3.87, "direct_absorption_at_589_nm_per_μm": 0, "efficiency_of_an_ideal_solar_cell_0.5_μm_thick_by_direct_absorption_percent": 0.4}, "ground_state": {"method": "r²SCAN+rVV10", "program": "dft", "energy_above_hull_meV_per_atom": 314, "magnetic_order": "none"}, "notes_on_the_results": {"notes": ["Every transition is moved up by 1.20 eV, which makes the least direct gap 3.73 eV, as in HSE06. The band gap in HSE06 is 3.62 eV, and without phonons nothing is absorbed between the two.", "The transition across r²SCAN+rVV10's least direct gap, at the zone-boundary point k = (0.5, 0, 0), is forbidden or nearly so: its Kane energy 2|p|²/m is under 0.01 eV. The first transition at that point whose mean Kane energy is 1 eV or more lies 1.69 eV higher.", "Some polarisation reaches 1 per μm at 3.74 eV, and at 3.84 eV all of them do, a spread of 0.10 eV. The first polarisation lies at 14° from a and the last at 47° from c, 85° apart.", "Up to 11 eV, the mean ε₂, smoothed by 0.1 eV, has peaks of 3.0 at 4.2 eV, 3.3 at 5.5 eV, 4.8 at 7.8 eV and 3.4 at 9.2 eV.", "The remaining notes are on the crystal's structure and ground state.", "Its volume ends 5% smaller than in the measured structure from which it began. The calculation leaves out thermal and zero-point expansion.", "Another structure of this formula, a measured one (COD 8107007) in space group P2_1/c too but with its atoms arranged differently, lies 28 meV per atom below the crystal."]}, "run_times": {"this_property": ["HSE06 single point with band energies (44 atoms, 24 k-points, bands at 5 k-points): 41 s on 16 vCPUs (AMD EPYC).", "r²SCAN+rVV10 single point with independent-particle optics (44 atoms, 36 k-points, 18-point k-mesh for the optics, 222 bands, k·p interpolation between the k-points): 31 s on 16 vCPUs (AMD EPYC).", "r²SCAN+rVV10 single point with independent-particle optics (44 atoms, 36 k-points, 1 k-point for the optics, 63 empty bands): 26 s on 16 vCPUs (AMD EPYC).", "Together these used 26 vCPU-minutes."]}}